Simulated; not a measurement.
{"formula": "C9H13NO5", "space_group": "P-1", "property": "spin–orbit splittings at the band edges", "method": {"name": "r²SCAN with spin–orbit coupling", "program": "dft", "known_error": "In our tests on 11 semiconductors with no atom heavier than tellurium, r²SCAN's split-off energies were typically 5% under the measured ones (in Carrier and Wei, arXiv:cond-mat/0403409), while its gaps are usually too narrow, and its spin splittings have had only one test against measurement (Sakano et al., arXiv:1205.3005)."}, "notes": ["The bands, and so the gap, were made self-consistent with spin–orbit coupling, with no atom moved.", "The crystal has an inversion, which with time reversal keeps every level twofold, so no band's spins are split.", "Coordinates of k are in the reciprocal axes of the conventional cell.", "The remaining notes are on the crystal's structure and ground state.", "In a crystal of molecules, the gap in r²SCAN+rVV10 was typically 35 to 45% narrower than by G₀W₀ in our tests."], "values": {"r²SCAN_gap_without_the_coupling_eV": 3.53, "r²SCAN_gap_with_the_coupling_eV": 3.53, "valence_top_at": "zone-boundary point k = (0, 0.5, 0)", "conduction_bottom_at": "zone-boundary point k = (−0.5, 0.5, 0.5)", "valence_spin_splitting_meV": 0, "valence_spin_splitting_coefficient_α_eV_Å": 0, "conduction_spin_splitting_meV": 0, "conduction_spin_splitting_coefficient_α_eV_Å": 0}, "structure": {"cell": {"a": 6.296, "b": 7.586, "c": 11.56, "alpha": 97.83, "beta": 100.74, "gamma": 113.51}, "sites": [["C", "2i", -0.0034, 0.3703, 0.2815], ["C", "2i", 0.0198, 0.3228, 0.6459], ["C", "2i", 0.0878, 0.6369, 0.1686], ["C", "2i", 0.1287, 0.4736, 0.2028], ["C", "2i", 0.2035, 0.2693, 0.6038], ["C", "2i", 0.2321, 0.8017, 0.4352], ["C", "2i", 0.2596, 0.4117, 0.1358], ["C", "2i", 0.3183, 0.1051, 0.9603], ["C", "2i", 0.3611, 0.1783, 0.2427], ["H", "2i", 0.1643, 0.1175, 0.6093], ["H", "2i", 0.1744, 0.1392, 0.9174], ["H", "2i", 0.1949, 0.2814, 0.5102], ["H", "2i", 0.2359, 0.7836, 0.5274], ["H", "2i", 0.196, 0.0438, 0.2253], ["H", "2i", 0.2474, 0.9643, 0.9864], ["H", "2i", 0.2805, 0.9564, 0.4346], ["H", "2i", 0.3032, 0.4851, 0.0632], ["H", "2i", 0.3623, 0.7603, 0.4036], ["H", "2i", 0.3822, 0.3674, 0.6621], ["H", "2i", 0.3901, 0.274, 0.3291], ["H", "2i", 0.4325, 0.1045, 0.9005], ["H", "2i", 0.486, 0.8554, 0.7556], ["O", "2i", 0.0331, 0.2929, 0.7661], ["O", "2i", 0.0551, 0.8003, 0.7118], ["O", "2i", 0.0929, 0.5291, 0.6502], ["O", "2i", 0.1435, 0.7115, 0.0857], ["O", "2i", 0.4773, 0.2636, 0.0649], ["N", "2i", 0.3501, 0.2848, 0.1482]], "relaxed_in": "r²SCAN+rVV10", "starting_structure": "a measured one from the Crystallography Open Database"}, "ground_state": {"method": "r²SCAN+rVV10", "program": "dft", "energy_above_hull_meV_per_atom": 268, "magnetic_order": "none"}, "notes_on_the_results": {"notes": ["Without the coupling, neither edge is a threefold level that lies clear of the other bands, so no split-off energy is given.", "The remaining notes are on the crystal's structure and ground state.", "Its volume ends 7% smaller than in the measured structure from which it began. The calculation leaves out thermal and zero-point expansion."]}, "run_times": {"this_property": ["r²SCAN single point, 2 runs (56 atoms): 5 s (24 k-points) and 25 s (90 k-points) on 16 vCPUs.", "r²SCAN single point with band energies, 3 runs (56 atoms, 24 k-points): from 14 s (bands at 45 k-points) to 23 s (bands at 60 k-points) on 16 vCPUs (Intel Xeon), summing to 56 s.", "r²SCAN+SOC single point with band energies (56 atoms, 24 k-points, with a search for the band edges over many further k-points): 32 s on 16 vCPUs (AMD EPYC).", "Together these used 31 vCPU-minutes."]}}